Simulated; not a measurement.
{"formula": "TlLaS2", "space_group": "R-3m", "property": "effective masses", "method": {"name": "r²SCAN+rVV10 without spin–orbit coupling or phonons, as the bare bands' conductivity masses, averaged over each edge's carriers at 300 K", "program": "The DFT code and BoltzTraP2 26.3.1", "known_error": "In our tests against HSE06 with spin–orbit coupling, r²SCAN's mean masses were 8% off for the electrons of 12 semiconductors and 13% off for the holes of nine, which were mostly too light."}, "notes": ["A carrier's mass is the harmonic mean over directions.", "The distance to the next band is the least at one k-point, among the states within 0.1 eV of the edge.", "Coordinates of k are in the reciprocal axes of the conventional cell.", "The remaining notes are on the crystal's structure and ground state.", "The gap in r²SCAN+rVV10 is typically 20 to 30% too narrow, by our tests."], "caution": "Some of these results are doubtful; see the notes after them.", "structure": {"cell": {"a": 4.255, "c": 22.075}, "sites": [["Tl", "3a", 0, 0, 0], ["La", "3b", 0, 0, 0.5], ["S", "6c", 0, 0, 0.2361]], "relaxed_in": "r²SCAN+rVV10", "starting_structure": "a calculated one, made by putting other elements into a structure from the Materials Project or the Crystallography Open Database and relaxing it with the learned potential PET-OMat"}, "values": {"electron_mass_mₑ": 1.7, "electron_masses_by_direction_mₑ": {"in the ab plane": 1.5, "along c": 2.2}, "electron_density_of_states_mass_mₑ": 5.5, "effective_density_of_conduction_states_at_300_K_per_cm3": 3.3e+20, "conduction_bottom_at": "near k = (0, 0.4, 1)", "distance_to_the_next_conduction_band_eV": 0.11, "hole_mass_mₑ": 0.45, "hole_masses_by_direction_mₑ": {"in the ab plane": 0.6, "along c": 0.3}, "hole_density_of_states_mass_mₑ": 0.46, "effective_density_of_valence_states_at_300_K_per_cm3": 7.8e+18, "valence_top_at": "zone-boundary point k = (0, 0, 1.5)", "distance_to_the_next_valence_band_eV": 1.02}, "ground_state": {"method": "r²SCAN+rVV10", "program": "dft", "energy_above_hull_meV_per_atom": 8, "magnetic_order": "none"}, "notes_on_the_results": {"notes": ["HSE06 puts the conduction bottom at zone-boundary point k = (0, 0.5, 1), so the electrons' masses may differ from these."]}, "run_times": {"this_property": ["r²SCAN+rVV10 single point with band energies, 7 runs (4 atoms, 81 k-points): from 4 s (bands at 50 k-points) to 11 s (bands at 320 k-points) on 4 vCPUs (AMD EPYC), summing to 46 s.", "BoltzTraP2, band interpolation and Boltzmann transport (4 atoms, 3 bands, 614 irreducible k-points): 31 s on 4 vCPUs (Intel Xeon).", "Together these used 5.1 vCPU-minutes."]}}